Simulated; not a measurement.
{"property": "core-level binding energies and their shifts (XPS)", "surface": "α-cristobalite SiO₂(101) with 4.9 single silanols per nm²", "species": "What this step leaves on the surface.", "step": "β-hydride elimination, on α-cristobalite SiO₂(101) with 4.9 single silanols per nm²: first SiMe₂(NMe₂)₂ binds at O–H and loses NMe₂ as HNMe₂; and in this step the grafted group's NMe₂ gives a hydrogen to the central atom and leaves", "equation": "O–SiMe₂(NMe₂)* → O–SiHMe₂* + MeN=CH₂", "notation": "A star marks what is bound to the surface. The atoms before a grafted atom count the surface's hydrogens that its ligands have taken, and it may be bonded to more. Me is methyl and NMe₂ is dimethylamido.", "molecules": ["SiMe₂(NMe₂)₂, bis(dimethylamino)dimethylsilane"], "structure_from": "r²SCAN+rVV10 in our DFT code relaxed it, after a search with a learned potential. In that functional the step's energy is +2.42 eV, where a negative one is downhill. That doesn't show that the step occurs, and the product may have lower forms.", "series": ["Core levels after a step on α-cristobalite SiO₂(101) with 4.9 single silanols per nm²: first a precursor of Si binds at O–H and loses NMe₂ as HNMe₂; and in this step the grafted group's NMe₂ gives a hydrogen to the central atom and leaves, changing the rest of the precursor"], "slab": "The slab was cut from the bulk crystal, with two sheets of tetrahedra. Its lowest layers are held at the bulk's places, and their cut bonds are capped with H. Its top was annealed with the learned potential PET-MAD-S 1.6, and r²SCAN+rVV10 then chose among several forms. Here its cell has 64 O, 33 Si, 22 H and 2 C in all, on 1.63 nm², which makes 0.61 of the added species per nm².", "definition": "A binding energy is the energy that takes one electron out of that atom's core shell, with the other electrons relaxed and the nuclei held, as in the main line of an X-ray photoelectron spectrum (XPS). It counts from the clean face's vacuum level, with the substrate's own lines held where they are on the clean face, as spectra are aligned in practice. A measured spectrum counts from the sample's Fermi level, and so lies several eV lower, so it's the distances between the lines here, the substrate's included, that compare with one. A shift is this line less the other, so that a positive one is a higher binding energy. Its initial-state part is the change in the depth of the shell's Kohn–Sham level without a hole, and its final-state part is the rest, which is negative where the hole is better screened. Satellites, multiplets and vibrations are left out.", "method": "Plane-wave PAW DFT in VASP 6.6.1, in r²SCAN, HSE06 and PBEsol, all on that one structure, with a cutoff of 450 eV, real-space projectors, Gaussian smearing of 0.05 eV, the Γ point, and the Coulomb kernel cut off across the vacuum. The PAW files are O, Si_GW, H and C. Each energy is the difference of two self-consistent total energies, with and without the hole (ΔSCF). The hole is spherical and has no spin, and the rest of the core is frozen. The runs have no spin. The electron leaves the slab. Our own classical correction turns the thin slab, with a hole in every cell, into a thick solid with one hole. It treats the hole as a charge in a layered dielectric (after Komsa and Pasquarello, Phys. Rev. Lett. 110, 095505, 2013), whose permittivity is the slab's own answer to a field in r²SCAN. With a hole the bands' fillings are held, with few or no empty bands, so VASP's warnings of too few bands and of their order are expected. The energy is minimised until a step gains under 3 meV, or for at most 16 steps (twice, if those still gain over 30), in PBEsol from the ground state's orbitals, and then in each other functional from the last one's. That aims at the state which grows out of the ground state, though where the hole pulls an empty level down, electrons can drift into it. Charges are Bader's, from critic2, and count the hole's own. They're only a rough guide to a shift, since a hole makes its atom's basin swell, and the border between two atoms of one element moves easily. So a species' gain of Bader electrons overstates what the hole draws from the slab, most of all where its atom is bonded to the surface. A bond here is a distance within about 0.4 Å of the sum of two covalent radii. For H that is 0.3 Å, so a line's fragment may be named without an H that bridges to the surface.", "scale": "The calculation gives only differences, so each functional is made to match one measured line of each element, which no shift depends on: Si 2p3/2 at 107.1 eV in SiH4 gas (our estimate from the 107.3 eV that Ozaki et al., 2016 give for Si 2p, which we take for the doublet's centre); C 1s at 290.84 eV in CH4 gas (as given by Wang and Chong, 2025); O 1s at 539.9 eV in H2O gas (as given by Ozaki et al., 2016).", "known_errors": "Our lab check was on OH, water and small molecules on oxides, half of them on TiO₂. r²SCAN missed 14 measured shifts between two lines of one element in one sample by 0.30 eV on average, or 11% of their mean size (HSE06 by 0.31 eV and PBEsol by 0.29 eV), and by 1.1 at most, and had the right sign in 14 of the 14 of 0.2 eV or more. It missed 4 distances between lines of unlike elements by 0.34 eV on average, or 0.16% (HSE06 by 0.26 eV and PBEsol by 0.53 eV), and by 0.5 at most. That met our own marks. It had no case like this one, with such a species on this sort of substrate, so these values' errors may be larger. On the molecules by which we chose the PAW files, r²SCAN's shifts differed on average from those of all-electron PySCF, whose whole core relaxes, by 0.18 eV for Si (7%; 6 molecules; 0.11 eV in the final-state part alone), 0.05 eV for C (1%; 10 molecules; 0.03 eV in the final-state part alone) and 0.03 eV for O (2%; 8 molecules; 0.05 eV in the final-state part alone). In tests on a few insulators and semiconductors, a line moved by 0.03 eV on average and 0.16 at most with the holes twice as far apart, at the same coverage (21 holes, in PBEsol); by 0.03 eV on average and 0.10 at most with a thicker slab (9 holes, in PBEsol); by 0.01 eV on average and 0.08 at most with a finer k-mesh (15 holes, in PBEsol); by 0.03 eV on average and 0.13 at most with a cutoff of 600 eV and exact projectors (9 holes, in r²SCAN). Between our thin slabs of one compound, the distance of the substrate's own lines from each other varies by up to about 0.4 eV (0.7 in SrTiO₃). No shift of a surface species from a free molecule was checked against measurements, and such a one also has the error of the face's vacuum level. The lines are for this coverage, and include the field of the species in the other cells. In three PBEsol tests outside metals, a quarter of the coverage moved a line by 0.14 to 0.37 eV, or 14 to 27% of the species' change to the vacuum level. A line also depends on its structure: bonds 0.02 Å shorter moved one molecule's Hf 4f by 0.22 eV.", "substrate": {"about": "Its own lines are of a hole on one atom near the clean slab's middle, which is only 4 Å under its outermost atoms, moved by their initial-state shifts to the mean of that element's atoms there.", "binding_energy_eV": {"Si 2p3/2": {"r²SCAN": 108.64, "HSE06": 108.69, "PBEsol": 108.4}, "O 1s": {"r²SCAN": 537.97, "HSE06": 537.95, "PBEsol": 537.94}}, "electronic_permittivity_in_the_slab's_middle_in_r²SCAN": 2.2, "change_of_the_vacuum_level_from_the_clean_face's_in_r²SCAN_eV": -0.39}, "lines": [{"line": "Si 2p3/2", "atom": "Si1", "which_is": "Si in C2H7Si, bonded to H and 2 C, and to O of the surface", "atoms_like_it_with_itself": 1, "bond_lengths_ang": {"H": [1.49], "C": [1.85, 1.87], "surface O": [1.64]}, "height_over_the_clean_face's_outermost_heavy_atom_ang": 1.6, "binding_energy_eV": {"r²SCAN": 106.79, "HSE06": 106.82, "PBEsol": 106.73}, "shifts": [{"from": "the substrate's own line", "eV": {"r²SCAN": -1.85, "HSE06": -1.87, "PBEsol": -1.67}, "initial-state_part_in_r²SCAN_eV": -1.7, "final-state_part_in_r²SCAN_eV": -0.15}, {"from": "free SiMe2(NMe2)2's Si bonded to 2 N and 2 C", "eV": {"r²SCAN": 0.85, "HSE06": 0.85, "PBEsol": 0.83}, "initial-state_part_in_r²SCAN_eV": 1.13, "final-state_part_in_r²SCAN_eV": -0.28}], "in_r²SCAN": {"bader_charge_without_and_with_the_hole_e": [2.87, 2.23], "species'_gain_of_bader_electrons_with_the_hole": 0.21, "correction_for_the_hole's_images_already_included_eV": 2.24}}, {"line": "C 1s", "atom": "C2", "which_is": "C in C2H7Si, bonded to 3 H and Si", "atoms_like_it_with_itself": 2, "bond_lengths_ang": {"H": [1.09, 1.09, 1.09], "Si": [1.85]}, "height_over_the_clean_face's_outermost_heavy_atom_ang": 2.3, "binding_energy_eV": {"r²SCAN": 289.88, "HSE06": 289.91, "PBEsol": 289.92}, "shifts": [{"from": "free SiMe2(NMe2)2's C bonded to 3 H and Si", "eV": {"r²SCAN": 0.3, "HSE06": 0.31, "PBEsol": 0.29}, "initial-state_part_in_r²SCAN_eV": 0.69, "final-state_part_in_r²SCAN_eV": -0.39}], "in_r²SCAN": {"bader_charge_without_and_with_the_hole_e": [-0.75, -1.36], "species'_gain_of_bader_electrons_with_the_hole": 0.07, "range_of_the_like_atoms'_initial-state_shifts_from_this_one_eV": [0.0, 0.27], "correction_for_the_hole's_images_already_included_eV": 2.29}}, {"line": "O 1s", "atom": "O3", "which_is": "surface O bonded to Si, and to Si of the species", "atoms_like_it_with_itself": 1, "bond_lengths_ang": {"Si": [1.6], "species Si": [1.64]}, "height_over_the_clean_face's_outermost_heavy_atom_ang": 0.1, "binding_energy_eV": {"r²SCAN": 537.59, "HSE06": 537.54, "PBEsol": 537.6}, "shifts": [{"from": "the substrate's own line", "eV": {"r²SCAN": -0.39, "HSE06": -0.41, "PBEsol": -0.34}, "initial-state_part_in_r²SCAN_eV": -0.4, "final-state_part_in_r²SCAN_eV": 0.01}], "in_r²SCAN": {"bader_charge_without_and_with_the_hole_e": [-1.63, -0.91], "correction_for_the_hole's_images_already_included_eV": 2.11}}], "agreement_of_the_functionals": {"shifts_whose_sign_they_agree_on": 4, "shifts_whose_sign_they_disagree_on": 0, "their_mean_span": "0.08 eV, or 10% of the shifts' mean size"}, "clean_face's_top_atoms'_binding_energies_in_r²SCAN_eV": ["O bonded to H and Si, 0.3 Å deep: 538.52", "Si bonded to 4 O, 1.4 Å deep: 108.74", "O bonded to 2 Si, 1.3 Å deep: 538.13", "Si bonded to 4 O, 1.8 Å deep: 108.64", "O bonded to 2 Si, 1.9 Å deep: 538.04", "Si bonded to 4 O, 2.3 Å deep: 108.73", "O bonded to 2 Si, 2.9 Å deep: 537.98", "Si bonded to 4 O, 2.9 Å deep: 108.63"], "structure": {"about": "In Å, with z along the outward normal. The atoms with lines are numbered, and the rest of the species and the slab's nearest atoms follow.", "cell_ang": [[12.857, 0.0, 0.0], [-2.052, 12.692, 0.0], [0.0, 0.0, 22.0]], "atoms": ["Si1 0.00 0.00 0.00", "C2 -0.60 -1.63 0.65", "O3 0.40 -0.20 -1.58", "H 0.21 -2.37 0.65", "H -0.98 -1.54 1.67", "H -1.39 -2.02 0.01", "C -1.32 1.31 0.11", "H -0.96 2.25 -0.34", "H -1.61 1.52 1.14", "H -2.19 0.94 -0.44", "H 1.21 0.45 0.73", "Si 0.54 0.52 -3.00", "H -2.97 2.56 -1.08", "O -3.32 -0.60 -1.91", "O 1.79 1.54 -2.95", "O 0.74 -0.60 -4.16", "O -0.80 1.35 -3.36", "H -3.63 -1.15 -1.19", "O -3.63 3.08 -1.56", "H 1.41 -3.57 -1.59", "O 0.52 -3.79 -1.89", "O 2.89 -1.84 -3.40", "Si 1.71 -1.85 -4.50"]}, "run_times": ["the ground state of a slab in VASP, in PBEsol and then r²SCAN and then HSE06, with its answer to a field (121 atoms): 1,590 s on 16 vCPUs (AMD EPYC).", "a core hole of a slab in VASP, in PBEsol and then r²SCAN and then HSE06, 3 runs (121 atoms): 527 to 791 s each on 16 vCPUs (AMD EPYC)."]}